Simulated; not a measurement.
{"formula": "Ta6Mn7", "space_group": "R-3m", "property": "altermagnetism and spin splitting", "method": {"name": "r²SCAN", "program": "dft", "known_error": "Its classing of a given order agreed with a second analysis for all 137 antiferromagnets in our tests, so it is as sure as the calculated order and structure."}, "notes": ["The values leave out spin–orbit coupling.", "The remaining notes are on the crystal's structure and ground state.", "r²SCAN can give a metal moments that are too large, or that the real one lacks, and can choose the wrong order."], "caution": "The crystal's structure or ground state is in some doubt; see the notes after the results.", "structure": {"cell": {"a": 4.975, "c": 27.131}, "sites": [["Ta", "6c", 0, 0, 0.1632], ["Ta", "6c", 0, 0, 0.3518], ["Ta", "6c", 0, 0, 0.4525], ["Mn", "3a", 0, 0, 0], ["Mn", "18h", 0.1636, 0.8364, 0.7411]], "relaxed_in": "r²SCAN", "starting_structure": "a calculated one from the Alexandria database"}, "values": {"is_altermagnet": false, "largest_spin_moment_within_a_sphere_μB": 2.67}, "ground_state": {"method": "r²SCAN", "program": "dft", "energy_above_hull_meV_per_atom": 36, "magnetic_order": "antiferromagnetic"}, "notes_on_the_results": {"notes": ["In the calculated order, spins are opposed in 2/3 of the Mn2–Mn2 pairs at 2.44 Å and in all of the Mn1–Mn2 pairs at 2.49 Å. An element's sites are numbered as they come in the structure. The real crystal's pattern can be another.", "It isn't an altermagnet, since a translation takes one spin's atoms to the other's, which makes the two spins' bands the same at every k-point. None of the orders that were searched is one.", "The remaining notes are on the crystal's structure and ground state.", "In its magnetic order, a distortion strains the crystal by up to 0.9% and shifts atoms by up to 0.06 Å, which is averaged out in the structure that is given."]}}